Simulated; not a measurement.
{"formula": "CeAcUS6", "space_group": "P-31c", "property": "Bader charges", "method": {"name": "r²SCAN+rVV10, with Bader's analysis of the density", "program": "our DFT code", "known_error": "In our tests on over 100 crystals, our DFT code's and VASP's mean charges of an element differed by 0.01 e in the median, and by about 0.3 e at most, in perchlorates, where our DFT code's match a calculation with all the electrons."}, "notes": ["A Bader charge is not an oxidation state: in a salt it's usually smaller, and in an alloy it also counts how the atoms share the space.", "Our own script averages the atoms' charges, and gives any maximum of the density on a bond between two like atoms of a non-metal or metalloid to those atoms.", "The values leave out spin–orbit coupling.", "The remaining notes are on the crystal's structure and ground state.", "r²SCAN leaves the 4f electron of trivalent Ce at the Fermi level, which can make an insulator a metal. A partly filled 4f shell has several states in r²SCAN, and a calculation can end in one that is up to 0.1 eV per atom above the lowest.", "A partly filled 5f shell has several states in r²SCAN, and a calculation can end in one that is up to 0.1 eV per atom above the lowest, with another gap and another ranking of the magnetic orders.", "The ground state's moments on uranium are the spins alone, without the orbital moments that spin–orbit coupling brings. The real moments on uranium, and their order, may be quite different, or they may vanish.", "r²SCAN puts the filled 5f levels of uranium too high and the empty ones too low, so the real gap may be much wider than r²SCAN's.", "With spin–orbit coupling a gap in r²SCAN+rVV10 is usually too narrow, so it needn't be nearer the real one than the gap without.", "r²SCAN+rVV10 can choose the wrong magnetic order, or give one to a crystal that really has none."], "caution": "The crystal's structure or ground state is in some doubt; see the notes after the results.", "values": {"mean_charges_e": {"Ce": 1.99, "Ac": 2.18, "U": 2.2, "S": -1.06}, "mean_basin_volumes_Å3": {"Ce": 18.5, "Ac": 26.2, "U": 18.3, "S": 32.4}}, "structure": {"cell": {"a": 6.965, "c": 12.252}, "sites": [["Ce", "2c", "1/3", "2/3", 0.25], ["Ac", "2b", 0, 0, 0], ["U", "2d", "2/3", "1/3", 0.25], ["S", "12i", 0.0111, 0.3706, 0.6303]], "relaxed_in": "r²SCAN+rVV10", "starting_structure": "a calculated one from the Alexandria database"}, "ground_state": {"method": "r²SCAN+rVV10", "program": "our DFT code", "energy_above_hull_meV_per_atom": 145, "magnetic_order": "ferromagnetic", "kind_of_order_is_decided_in_this_method": false}, "notes_on_the_results": {"notes": ["The remaining notes are on the crystal's structure and ground state.", "The magnetic order is undecided, since the lowest states are too close to rank with confidence.", "Its Ce comes out tetravalent, with no moment, which is doubtful in a compound without N, O, F or Cl: in our tests Ce was trivalent in all 30 such compounds that had a gap and a measured structure, though most of their formulas ask for that. So the real crystal, if it exists, may have moments on Ce, and then a narrower gap or none, whatever the method's usual error."]}, "run_times": {"this_property": ["Our DFT code, r²SCAN+rVV10 single point with Bader charges (18 atoms, 75 k-points, spin-polarised): 70 s on 16 vCPUs (Intel Xeon)."]}}